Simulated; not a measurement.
{"formula": "BaAgIrF6", "space_group": "P312", "property": "orbital make-up of the electronic states", "method": {"name": "r²SCAN, with Löwdin's projections of the states", "program": "our DFT code", "known_error": "In our tests on 61 crystals, our DFT code and VASP agreed within 0.05 eV on a centre and 1 point on a share nine times in ten, but another choice of orbitals often changes a share by 10 to 60% of itself, and typically moves a centre by 0.1 eV, or by 0.3 for an early metal's d and 0.7 for a metal's p."}, "notes": ["Our DFT code projects the states on free atoms' orbitals, made orthogonal by Löwdin's method, and our own script averages over energy, so counts and shares are approximate.", "A shell's centre is the mean energy of the middle 80% of its filled states, over all its element's atoms, and its marks are the means around their 10% and 90% points. Its count includes its share of the bonds, so a formally empty shell has one too.", "What a shell has below the lowest energy that is counted, as in the 2s bands of N, O and F, is left out, so its count can be short.", "Energies are from the valence-band top, and states are counted down to −12 eV, or −17 for Ba 5p. A shell may have gaps between its marks, so its centre is a mean and needn't be a level. Weight in a distant band can pull a mark far out, and the centre too.", "The shares of the highest filled and the lowest empty state are means over any states that are degenerate with them. Those within 0.3 eV can differ, since a flatter band nearby can outweigh that state.", "The empty d shell of Ba is projected on for the shares, and not for the counts.", "The d shell of Ba is wide enough to take in part of the neighbours' states, so its weight in the filled states can be too high.", "These states are calculated without spin–orbit coupling, which would split Ba 5p and Ir 5d.", "The remaining notes are on the crystal's structure and ground state.", "r²SCAN puts Cu's and Ag's filled d levels too high, so such a compound's gap is typically 1 to 2 eV too narrow, and can close.", "With spin–orbit coupling a gap in r²SCAN is usually too narrow, so it needn't be nearer the real one than the gap without."], "caution": "Some of these results are doubtful; see the notes after them.", "values": {"filled_shells": {"Ag 4d": {"electrons_per_atom": 10.0, "centre_eV": -1.67, "lower_mark_eV": -3.3, "upper_mark_eV": -1.2}, "Ba 5p": {"electrons_per_atom": 5.9, "centre_eV": -12.08, "lower_mark_eV": -12.1, "upper_mark_eV": -10.9}, "Ir 5d": {"electrons_per_atom": 6.9, "centre_eV": -1.74, "lower_mark_eV": -6.6, "upper_mark_eV": 0.0}, "F 2p": {"electrons_per_atom": 5.6, "centre_eV": -5.1, "lower_mark_eV": -6.6, "upper_mark_eV": -3.4}}, "shares_within_0.3_eV_of_the_valence_band_top_percent": {"Ir 5d": 77, "F 2p": 20, "Ag 4d": 2, "Ba 5d": 1, "the rest": 1}, "shares_within_0.3_eV_of_the_conduction_band_bottom_percent": {"F 2p": 5, "Ir 5d": 2, "the rest": 93}, "shares_of_the_highest_filled_state_percent": {"Ir 5d": 76, "F 2p": 22, "Ag 4d": 2, "the rest": 1}, "shares_of_the_lowest_empty_state_percent": {"F 2p": 4, "the rest": 96}}, "structure": {"cell": {"a": 5.931, "c": 5.243}, "sites": [["Ag", "1a", 0, 0, 0], ["Ba", "1d", "1/3", "2/3", 0.5], ["Ir", "1e", "2/3", "1/3", 0], ["F", "6l", 0.3855, 0.0511, 0.785]], "relaxed_in": "r²SCAN", "starting_structure": "a calculated one from the Alexandria database"}, "ground_state": {"method": "r²SCAN", "program": "our DFT code", "energy_above_hull_meV_per_atom": 99, "magnetic_order": "none"}, "notes_on_the_results": {"notes": ["The highest energy at which Ba 5p holds most of the states is −12.01 eV, and the next band begins 5.00 eV above that.", "The rest of the states lies in shells that aren't named, such as most elements' outer s, or in no orbital, as between the atoms. At the conduction-band bottom it is so large that the named shells are a poor description. Most metals' empty p shells aren't projected on, so their neighbours' counts and shares take in part of that weight."]}, "run_times": {"this_property": ["Our DFT code, r²SCAN single point with density of states, 2 runs (9 atoms, 5×5×5 k-mesh, 11×11×11 k-mesh for the density of states): 12 to 15 s each on 16 vCPUs (AMD EPYC).", "Of these, the runs added for the analysis of the shells (methods run: r²SCAN) used 4.0 vCPU-minutes.", "Of these, the runs added for the analysis of the band edges (methods run: r²SCAN) used 3.2 vCPU-minutes.", "A calculation may also rest on runs that weren't added for it."]}}